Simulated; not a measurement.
{"formula": "CsC3ON3", "space_group": "P2_1/c", "property": "band gap under pressure", "method": {"name": "r²SCAN, from cells of slightly less and more volume with the shape and atoms relaxed, at 0 K", "program": "dft", "known_error": "In our tests of r²SCAN on nine mostly stiff crystals without moments, the gap's dE/d ln V was on average 1.0 eV from the measured one and its dE/dP 7 meV per GPa, though a soft crystal's error per GPa can be many times that."}, "notes": ["The remaining notes are on the crystal's structure and ground state.", "The gap in r²SCAN is typically 20 to 30% too narrow, by our tests."], "caution": "Some of these results are doubtful; see the notes after them.", "structure": {"cell": {"a": 7.933, "b": 12.734, "c": 5.672, "beta": 94.73}, "sites": [["Cs", "4e", 0.21, 0.1092, 0.3691], ["C", "4e", 0.1449, 0.6457, 0.5937], ["C", "4e", 0.285, 0.6312, 0.461], ["C", "4e", 0.4505, 0.6527, 0.5579], ["O", "4e", 0.3777, 0.5845, 0.1157], ["N", "4e", 0.0259, 0.6557, 0.6978], ["N", "4e", 0.2531, 0.5952, 0.236], ["N", "4e", 0.4087, 0.1668, 0.8781]], "relaxed_in": "r²SCAN", "starting_structure": "a measured one from the Crystallography Open Database"}, "values": {"gap_slope_with_pressure_meV_per_GPa": -112, "gap_slope_with_log_volume_eV": 1.08, "least_direct_gap_slope_with_log_volume_eV": 0.93, "hydrostatic_bulk_modulus_GPa": 9.7}, "ground_state": {"method": "r²SCAN", "program": "dft", "energy_above_hull_meV_per_atom": 528, "band_gap_eV": 2.35, "magnetic_order": "none"}, "notes_on_the_results": {"notes": ["With 2% less and more volume (steps of 0.02 in ln V), and the shape and atoms relaxed, the pressure changes by +0.21 and −0.18 GPa, which is a bulk modulus of 9.7 GPa. Each 1% of volume changes a by 0.07%, b by 0.66% and c by 0.27%, and the angles too.", "The r²SCAN gap changes by −22 meV when squeezed and by +22 meV when stretched, so dE/d ln V is 1.08 eV and dE/dP is −111.8 meV per GPa.", "The least direct gap changes by −19 meV when squeezed and by +18 meV when stretched, so its dE/d ln V is 0.93 eV and its dE/dP is −95.5 meV per GPa.", "A slope of under 1 eV in the volume is within the method's error, so even its sign is unsure."]}, "run_times": {"this_property": ["r²SCAN relaxation in a fixed cell, 9 runs (32 atoms, 84 k-points): from 24 s (4 steps) to 57 s (8 steps) on 16 vCPUs (AMD EPYC), summing to 6.2 min.", "r²SCAN single point with band energies, 3 runs (32 atoms, 16 k-points, bands at 34 k-points): 11 to 14 s each on 16 vCPUs (AMD EPYC), summing to 37 s.", "Together these used 1.8 vCPU-hours."]}}